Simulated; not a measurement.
{"formula": "HoSI", "space_group": "Pmmn", "property": "Bader charges", "method": {"name": "r²SCAN+rVV10, with Bader's analysis of the density", "program": "our DFT code", "known_error": "In our tests on ten compounds of lanthanides with 4f in the core, our DFT code's charge on the lanthanide was 0.03 to 0.08 e higher than VASP's, and no other element's differed by more."}, "notes": ["A Bader charge is not an oxidation state: in a salt it's usually smaller, and in an alloy it also counts how the atoms share the space.", "Our own script averages the atoms' charges, and gives any maximum of the density on a bond between two like atoms of a non-metal or metalloid to those atoms.", "The values leave out spin–orbit coupling.", "The remaining notes are on the crystal's structure and ground state.", "Ho is calculated as trivalent, with its 4f electrons held in the core, so their moment and levels are left out. Its PAW file is pslibrary's, regenerated with an added f projector that was set by agreement with VASP.", "The gap in r²SCAN+rVV10 is usually too narrow, but the 4f levels that are left out, above all Pr's and Tb's, can really lie inside a wide gap, and make the real one narrower still.", "With spin–orbit coupling a gap in r²SCAN+rVV10 is usually too narrow, so it needn't be nearer the real one than the gap without.", "The ground state's values with spin–orbit coupling are our DFT code's without it, plus the changes that VASP finds in r²SCAN, since our DFT code can't add it with our PAW files that hold 4f electrons in the core."], "caution": "The crystal's structure or ground state is in some doubt; see the notes after the results.", "structure": {"origin_choice": 2, "cell": {"a": 4.133, "b": 5.307, "c": 9.135}, "sites": [["Ho", "2a", 0.25, 0.25, 0.1209], ["S", "2b", 0.25, 0.75, 0.0724], ["I", "2b", 0.25, 0.75, 0.6393]], "relaxed_in": "r²SCAN+rVV10", "starting_structure": "a calculated one from the Materials Project"}, "values": {"mean_charges_e": {"Ho": 1.95, "S": -1.32, "I": -0.64}, "mean_basin_volumes_Å3": {"Ho": 15.7, "S": 31.7, "I": 52.5}}, "ground_state": {"method": "r²SCAN+rVV10", "program": "our DFT code", "energy_above_hull_meV_per_atom": 0, "magnetic_order_without_4f_moments": "none"}, "notes_on_the_results": {"notes": ["The remaining notes are on the crystal's structure and ground state.", "The ground state's band edges weren't searched for again with spin–orbit coupling, so its gap with that may be too wide."]}, "run_times": {"this_property": ["Our DFT code, r²SCAN+rVV10 single point with Bader charges (6 atoms, 180 k-points): 17 s on 4 vCPUs (AMD EPYC)."]}}